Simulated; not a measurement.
{"formula": "C10H12CoN6O6", "space_group": "C2/c", "property": "band gap", "method": {"name": "HSE06, without phonons or spin–orbit coupling", "program": "dft", "known_error": "In our tests on 44 magnetic insulators of 3d metals, HSE06 missed the measured gap, mostly an edge of absorption, by 0.7 eV on average, and was usually too wide."}, "notes": ["The least direct gap is taken within one spin.", "HSE06's band edges were sought on its k-mesh, at points where the ground state's bands lie at or near their edges, and where its own levels pointed to a narrower gap. So a place that symmetry doesn't fix is usually taken from those bands, and is only rough.", "Excitations within a partly filled d shell can absorb light far below this gap.", "Coordinates of k are in the reciprocal axes of the conventional cell.", "The remaining notes are on the crystal's structure and ground state.", "r²SCAN+rVV10 can choose the wrong magnetic order, or give one to a crystal that really has none."], "caution": "The crystal's structure or ground state is in some doubt; see the notes after the results.", "values": {"band_gap_eV": 3.11, "gap_type": "between opposite spins", "valence_top_at": "zone-boundary point k = (0.5, 0.5, −0.5)", "conduction_bottom_at": "zone-boundary point k = (0, 1, 0)", "least_direct_gap_eV": 3.15, "least_direct_gap_at": "near k = (0.25, 0.75, −0.5)"}, "structure": {"cell": {"a": 7.653, "b": 12.548, "c": 13.447, "beta": 90.64}, "sites": [["Co", "4e", 0, 0.2032, 0.25], ["C", "8f", 0.0139, 0.2377, 0.5722], ["C", "8f", 0.044, 0.2559, 0.4721], ["C", "8f", 0.1403, 0.1168, 0.0681], ["C", "8f", 0.1654, 0.0959, 0.965], ["C", "8f", 0.2273, 0.0564, 0.1502], ["O", "8f", 0.186, 0.082, 0.2381], ["O", "8f", 0.1644, 0.4851, 0.3718], ["O", "8f", 0.1947, 0.3137, 0.2632], ["N", "8f", 0.0344, 0.195, 0.0965], ["N", "8f", 0.0882, 0.1595, 0.8961], ["N", "8f", 0.2359, 0.4842, 0.0673], ["H", "8f", 0.0742, 0.2877, 0.629], ["H", "8f", 0.1281, 0.3188, 0.4461], ["H", "8f", 0.174, 0.3829, 0.2971], ["H", "8f", 0.1688, 0.4743, 0.5151], ["H", "8f", 0.2351, 0.5041, 0.1406], ["H", "8f", 0.2168, 0.1743, 0.7888]], "relaxed_in": "r²SCAN+rVV10", "starting_structure": "a measured one from the Crystallography Open Database"}, "ground_state": {"method": "r²SCAN+rVV10", "program": "dft", "energy_above_hull_meV_per_atom": 140, "band_gap_eV": 1.48, "magnetic_order": "ferromagnetic", "kind_of_order_is_decided_in_this_method": false}, "notes_on_the_results": {"notes": ["The valence top is in the minority spin, and the conduction bottom in the other.", "The remaining notes are on the crystal's structure and ground state.", "Its volume ends 6% smaller than in the measured structure from which it began. The calculation leaves out thermal and zero-point expansion.", "The magnetic order is undecided, since the lowest states are too close to rank with confidence. The spins lie 7.3 Å or more apart and hardly couple, so they would be paramagnetic at all but the lowest temperatures."]}, "run_times": {"this_property": ["HSE06 single point with band energies (70 atoms, 16 k-points, bands at 5 k-points, spin-polarised): 1.9 min on 32 vCPUs (Intel Xeon)."]}}